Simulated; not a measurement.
{"film": "amorphous In–Ga oxide (In:Ga = 1:5)", "defect": "an oxygen vacancy", "method": "Plane-wave PAW DFT in VASP 6.6.1, with the potentials In_d, Ga_d_GW, Zn, O and H, at 450 eV, in a periodic amorphous cell of about 72 metal atoms, made self-consistent at the one k-point (¼, ¼, ¼). Each run begins with a rough one in PBEsol, which in a charged cell gives a BRMIX warning, as it starts from neutral atoms. Every run is a single point at a structure that r²SCAN relaxed in our DFT code, in a cell that a learned potential had quenched. A defect's structure is a minimum from a search about one site. It needn't be the lowest there, nor its charge the stable one. The cell has one defect for about 100 O, and a uniform background cancels any charge. Its O are matched to the perfect film's by the least movement, which also names any vacant site, and a distance from the defect is from the nearest of that site and its H. r²SCAN and LAK are meta-GGAs, and HSE06 is a screened hybrid. A quadrupole coupling, as NMR sees it, is C_Q = eQV_zz/h, where V_zz is the largest principal value in size of the electric field gradient at the nucleus, with the atoms at rest and no spin. η is that tensor's asymmetry, from 0 to 1, and near 1 the sign of C_Q means little. Q is 2.85783 for ²H, −25.58 for ¹⁷O, 772 for ¹¹⁵In, 107 for ⁷¹Ga and 122 for ⁶⁷Zn, in mb (Pyykkö, Mol. Phys. 116, 1328, 2018), the last good to 8%. The cores are frozen, so their polarisation is left out. The atoms described are any H, any hydroxyl's O, the nearest metal to any H on metal and, where electrons are trapped, the nearby metal or pair of metals whose spheres gain most s electrons in r²SCAN. Beside an H, those must also match the metals that hold the electrons in our DFT code. If that leaves no O or no metal, the most changed one is added, which is that within 4 Å whose 1s level the defect moves most, up or down. In, Ga and Zn count as bonded to O within 2.65, 2.35 and 2.5 Å, and to H within 2.45, 2.2 and 2.25, and H to O within 1.3.", "film's_making": "The film is modelled by 8 cubic, periodic and stoichiometric cells of 180 atoms, with no surface and no hydrogen of their own. A learned potential cooled each from a melt, at 10 K/ps from 1,900 to 700 K, at no pressure. r²SCAN relaxed the cells to zero pressure, though a cube keeps a shear stress of about 1 GPa, and aged them: it put a vacancy (neutral, and +2) or a proton at each O, or a hydride beside each metal atom, relaxed, undid that and relaxed again, and kept any form that was over 0.04 eV lower with no O–O or metal–metal bond. A wider search can still find lower ones. A sputtered or ALD film isn't made so, and its structure may differ.", "known_errors": "Against PySCF's r²SCAN with all electrons in 11 small molecules, the gradients at In, Ga and Zn were on average 10 to 12% too small with the usual potentials, and 2 to 4% with semicore ones, which free the next s and p shells. With either they were about 4% too small at O, and 3% too large at H. In four cells of amorphous InGaZnO₄, semicore potentials raised In's by 10%, Ga's by 9% and Zn's by 4%. No value here is corrected for that. In five defects' cells with the usual potentials, a cutoff of 600 eV or four k-points moved an element's in r²SCAN by under 1% on average. No larger cell was tried, and no second code has repeated a film.", "lab_check": "Against seven measured couplings of Zn, Ga and O in crystalline oxides and hydroxides, r²SCAN's median miss was 20%, which misses our bar of 15%, LAK's 20% and HSE06's 18%. r²SCAN's were 20 to 26% too small at three Ga, 43% at the one Zn, and up to 17% too large at three O. With semicore potentials, which we tried afterwards, its median miss was 18%. We found none at In or H, or in a film.", "series": "Quadrupole couplings: oxygen vacancies in amorphous In–Ga oxide (In:Ga = 1:5)", "cell": {"name": "cell 6, site 101, from a later search", "atoms_with_no_defect": "In12 Ga60 O108", "side_Å": 13.13, "film's_density_g/cm³": 5.5}, "charge": "+2", "metals_about_the_vacant_site_in_the_perfect_film": "InGa2", "atoms_within_4_Å_of_the_defect_or_described_below,_by_their_numbers_in_this_cell,_xyz_in_Å": "the vacant site: 0.00 0.00 0.00; O 142: -1.79 0.10 -0.87; O 108: 0.87 -0.08 -1.83; Ga 22: -1.78 -0.57 0.99; O 88: -0.31 -1.13 1.99; Ga 24: -0.57 0.94 -2.03; In 5: 1.79 0.24 1.52; O 98: 1.77 -1.60 0.57; O 86: 0.52 1.92 1.67; O 132: -0.30 2.62 -1.27; O 128: 2.78 1.23 -0.06; Ga 39: 0.50 -2.72 1.32; Ga 26: 2.41 0.89 -1.83; O 130: -2.74 0.84 1.61; Ga 34: 0.14 3.27 0.43; O 164: -2.58 -2.08 0.36; Ga 23: 2.81 -1.84 -0.91; O 104: -0.29 -3.55 -0.13; O 175: -1.10 -2.27 -2.64; Ga 57: -2.63 -2.08 -1.51; Ga 41: -3.44 0.81 -1.39; O 141: 1.36 0.15 3.67; Ga 48: 0.15 -3.51 -1.91", "about_this_form": ["The film doesn't go back once this defect is undone, so its changes include a lasting rearrangement."], "nuclei": [{"nucleus": "¹⁷O of atom 142", "is": "the most changed O within 4 Å", "neighbours_(and_how_many_O_each_metal_has)": "Ga at 1.87 Å (4 O), Ga at 1.88 Å (4 O), Ga at 1.97 Å (4 O)", "from_the_defect_Å": 1.99, "in_the_perfect_film": "Ga at 1.81 Å (4 O), Ga at 1.86 Å (4 O), Ga at 2.11 Å (5 O)", "moved_from_there_Å": 1.16, "in_the_perfect_film_in_r²SCAN": {"C_Q_MHz": 4.44, "η": 0.74}, "C_Q_MHz": {"r²SCAN": 4.12, "LAK": 3.91, "HSE06": 4.26}, "η": {"r²SCAN": 0.43, "LAK": 0.44, "HSE06": 0.43}}, {"nucleus": "⁷¹Ga of atom 24", "is": "the most changed metal within 4 Å", "neighbours": "O at 1.77, 1.87, 1.88 and 2.06 Å; nearest metal Ga at 2.95 Å", "from_the_defect_Å": 2.31, "in_the_perfect_film": "O at 1.81, 1.81, 1.84 and 1.86 Å; nearest metal In at 2.94 Å", "moved_from_there_Å": 0.58, "in_the_perfect_film_in_r²SCAN": {"C_Q_MHz": -16.9, "η": 0.5}, "C_Q_MHz": {"r²SCAN": -21.2, "LAK": -21.2, "HSE06": -22.2}, "η": {"r²SCAN": 0.81, "LAK": 0.83, "HSE06": 0.81}}], "other_atoms_within_4_Å": {"columns": "the atom (and its neighbours), its distance from the defect in Å, C_Q in MHz in the perfect film in r²SCAN, the same here in r²SCAN, LAK and HSE06, and η here in r²SCAN", "rows": ["O 108 (Ga2, was InGa2) 2.03 4.48 4.06 3.76 4.27 0.81", "Ga 22 (4 O) 2.12 -15.5 29.5 29.5 30.6 0.70", "O 88 (InGa3) 2.31 5.32 4.49 4.30 4.57 0.61", "In 5 (6 O) 2.36 -179 288 284 301 0.50", "O 98 (InGa2) 2.45 6.12 6.21 5.81 6.43 0.09", "O 86 (In2Ga) 2.59 4.80 4.69 4.34 4.94 0.62", "O 132 (InGa2) 2.92 5.37 5.49 5.16 5.71 0.91", "O 128 (InGa2) 3.05 5.45 5.07 4.74 5.27 0.38", "Ga 39 (4 O, was 5 O) 3.06 -10.1 16.1 16.2 16.5 0.79", "Ga 26 (4 O) 3.15 5.3 14.1 14.0 14.5 0.83", "O 130 (InGa2) 3.29 4.28 5.26 4.96 5.39 0.69", "Ga 34 (4 O) 3.30 21.2 -18.7 -18.7 -19.6 0.91", "O 164 (Ga3, was InGa2) 3.33 4.90 4.09 3.80 4.26 0.57", "Ga 23 (4 O, was 5 O) 3.48 23.5 33.7 33.9 34.6 0.29", "O 104 (Ga3) 3.56 5.20 5.73 5.34 5.92 0.59", "O 175 (Ga3) 3.65 6.15 6.40 6.00 6.62 0.24", "Ga 57 (4 O, was 5 O) 3.68 13.1 19.5 19.5 20.1 0.29", "Ga 41 (4 O) 3.80 24.7 -23.1 -23.2 -24.2 0.57", "O 141 (In2Ga2) 3.91 -2.07 2.49 2.38 2.55 0.71", "Ga 48 (4 O) 4.00 -12.0 -12.8 -12.9 -13.3 0.28"]}, "run_times": ["r²SCAN ground state, with core levels and field gradients, in VASP, 2 runs (179 to 180 atoms): 534 to 748 s each on 16 vCPUs (Intel Xeon).", "LAK ground state, with core levels and field gradients, in VASP (179 atoms): 910 s on 16 vCPUs (Intel Xeon).", "HSE06 ground state, with core levels and field gradients, in VASP (179 atoms): 3,250 s on 16 vCPUs (Intel Xeon)."]}